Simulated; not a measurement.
{"step": "Rh(CH2CHCH2)(CO)2* → Rh(CO)2* + CH2CHCH2*", "covered_by": "O*, 8 in the cell, or 7.9 a nm²", "face": "Rh(111)", "about": "Part of a network of reactions for the thermal atomic layer deposition of Rh on itself. The slab was cut from the crystal at rev-vdW-DF2's lattice (a = 3.811 Å), and is 6.6 Å thick, with its lowest 50% of atoms held. In rev-vdW-DF2's tests of this slab with Cl, CO and an adatom, a finer k-mesh than the energies' moved an energy of adsorption by up to 0.01 eV (0.6%), a wider cell (where the site was the same) by 0.04 eV (2.1%), and more held layers by 0.06 eV (3.0%), where the percentages are of those energies' mean size. The clean slab has no moment in rev-vdW-DF2, but r²SCAN+rVV10 has a magnetic state that is 3 meV an atom lower, which isn't used.", "method": "Plane-wave PAW DFT in our DFT code. rev-vdW-DF2 made the structures and vibrations, from starts that learned potentials proposed, and r²SCAN+rVV10, optB88-vdW and RPBE are single points on those structures. optB88-vdW is close kin to rev-vdW-DF2, so their agreement shows little. RPBE has no dispersion, so it binds large fragments too weakly, to the slab and to each other. A star marks what is adsorbed. Energies are electronic, with no zero-point energy unless they say so. PET-MAD ran with D3 dispersion. The slab is Rh64, with its lowest 32 atoms held, in a cell of 1.01 nm² by 25 Å, with a dipole correction. Its k-mesh is 2×2 shifted for structures and 3×3 shifted for energies, which are extrapolated from a Gaussian smearing of 0.2 eV. Each energy had a search for lower electronic states. rev-vdW-DF2's also tested for a magnet, and the other methods have spin only where it found one. In a bond or a structure the slab's atoms are marked (s) and the layer's (l), and z is from the slab's highest atom under the layer alone. Atoms count as bonded within 1.22 times the sum of their covalent radii plus 0.1 Å, and hollows of different stacking aren't told apart. Wavenumbers are with the slab held still, so by the reduced mass the stretch of a bond to one of its atoms is too low, by up to about half where that atom is much the lighter. The layer is held still too, so the stretch of a heavy atom's bond to one of its light atoms can be several times too low. The layer's copies are spectators, and whatever the equation names is added to them. Every structure has that same count, which stay whole on the slab but are arranged anew, and its energy is taken against the layer alone, as its own search arranged it, which needn't be the lowest way. What is added can squeeze the spectators into the rest of a small cell, which can cost more than on a wide face at this coverage. Only a metal atom that is added, bare or in a complex, may bond to spectators, and not if one of its ligands is their like. Any other bond to one counts as another species, and so as another step. Whether such a layer would form, or last at a process's temperature, isn't tested here. Each reactant and product is at its lowest found, in a cell of its own with the whole layer. But Rh(CH2CHCH2)(CO)2* was sought by landing the free molecule, so a lower form may lie behind a barrier. A path may pass through such a form, and the values still count from the given one.", "the_layer_alone_in_rev-vdW-DF2": {"copies_by_their_bonds": {"O to 3 Rh": 8}}, "search": "The learned potential PET-MAD began 32 scans, tried tops in 112 further arrangements of the spectators, and refined the lowest. DFT tried 2 of its lowest paths, and a lower one may exist. Moves between sites, of the spectators too, are taken to be faster than the step.", "known_errors": ["Against 15 barriers of small molecules on Ru, Rh, Ir and NiAl, derived from measurements (three are those of functionals that match molecular beams, one of them RPBE), the mean absolute error was 0.41 eV (46% of the mean size) in rev-vdW-DF2, 0.50 (55%) in r²SCAN+rVV10, 0.35 (39%) in optB88-vdW and 0.16 (18%) in RPBE. On average rev-vdW-DF2 put the 7 from the gas 0.56 eV (77%) too low, the 5 splittings on the surface 0.29 eV (31%) too low and the 3 recombinations 0.28 eV (22%) too high. In rev-vdW-DF2, 29 differences between them of over 0.2 eV (0.87 on average) were 58% off, and 86% had the right sign. So rev-vdW-DF2 missed our pass mark (0.2 eV and 25%, with differences under 50% off and 85% right in sign). RPBE met it. Trends between faces are barely tested. No measured case had a halogen, a precursor or a large ligand, or was on Mo or a silicide.", "In all 26 whole reactions that were checked against tabulated enthalpies (of metal halides, carbonyls and RuO₄), all four methods put the way from the gaseous precursor to the film too far uphill, by a mean 1.6 to 1.9 eV a molecule (47% to 57% of the mean size). Their spread doesn't show this error, and how it's shared among the steps is unknown.", "That check is of clean faces. Among spectators only two values were checked, water's binding among O on Ru and CO's barrier to burning among O on Rh (with 0.44 of a layer, against the measured 0.5), and the mean absolute error was 0.18 eV (20% of the mean size) in rev-vdW-DF2, 0.33 (37%) in r²SCAN+rVV10, 0.18 (21%) in optB88-vdW and 0.27 (30%) in RPBE. These are too few for a pass.", "A lower arrangement may exist. A fragment that is no step's reactant has seldom had such a start.", "Of 161 random states and tops on covered faces, a search twice as long from another seed found one lower by over 0.1 eV for 29 (18%), by 1.12 eV at most, and only a higher one for 25. It found one for 1 of the 2 that had none.", "In 14 random cases with no spin in the narrower cells, VASP's r²SCAN+rVV10 gave the saddles' heights over their two ends within 0.008 eV of this program's on average (1.0% of their mean size), and 0.04 eV at worst."], "outcome": "The top is a saddle that was converged on DFT's forces, with a negative curvature along its mode. DFT relaxations from its two sides gave the structures before and after it. Those could stop at 0.05 eV/Å, so either may be a shelf and no true minimum. It's the highest point of a path of several stages, not all of which DFT followed.", "top_above_the_reactants_eV": {"covered": {"rev-vdW-DF2": 1.8, "r²SCAN+rVV10": 1.73, "optB88-vdW": 1.83, "RPBE": 2.27, "range": "0.54 eV, 28% of their mean size (0.10 eV without RPBE)"}, "clean": {"rev-vdW-DF2": 0.53, "r²SCAN+rVV10": 0.5, "optB88-vdW": 0.61, "RPBE": 0.93}}, "top_above_the_free_molecule_eV": {"covered": {"rev-vdW-DF2": -0.26, "r²SCAN+rVV10": -0.84, "optB88-vdW": -0.24, "RPBE": 2.21, "range": "3.05 eV, 344% of their mean size (0.60 eV without RPBE)", "signs": "differ, but only by RPBE's"}, "clean": {"rev-vdW-DF2": -2.73, "r²SCAN+rVV10": -3.28, "optB88-vdW": -2.64, "RPBE": -0.7}}, "rise_of_the_top_from_the_clean_face_eV": {"rev-vdW-DF2": 2.48, "r²SCAN+rVV10": 2.44, "optB88-vdW": 2.4, "RPBE": 2.91, "range": "0.51 eV, 20% of their mean size (0.08 eV without RPBE)", "signs": "agree"}, "entrance": "PET-MAD pressed the molecule through the layer onto the slab and lifted it off in several ways, and DFT relaxed only the highest point of the lowest one or two, with the height of its centre held and springs that keep its bonds from stretching far, which can raise it. A point whose layer then moved by over 0.8 Å is passed over, so the easiest way in may be lower. It lay 3.0 Å from the slab, and at -0.47 eV against the free molecule in rev-vdW-DF2. So no clear barrier over the gas was seen, but the potential may hide one further in.", "rates": {"about": "By transition-state theory, at kT/h over the highest in free energy of the top and the two sides, with no tunnelling, diffusion or count of equivalent paths. Where two fragments meet, a constant is per site, and is to be multiplied by both coverages. The adsorbate's atoms vibrate harmonically on a rigid slab, with imaginary modes and those under 50 cm⁻¹ raised to that, which understates the entropy of what is loosely bound. They leave out the layer's own vibrations and the entropy of its arrangements. The products apart have no energy here, so no rise to them is counted.", "°C": [200, 300, 400], "forward": {"rev-vdW-DF2_zero_point_change_to_the_top_eV": -0.04, "rev-vdW-DF2_prefactor_over_the_top_at_300_°C_per_s": "1.0e+12", "log10_rate_constant_per_s": {"rev-vdW-DF2": [-6.7, -3.4, -1.1], "r²SCAN+rVV10": [-6.1, -2.9, -0.7], "optB88-vdW": [-7.0, -3.7, -1.4], "RPBE": [-11.8, -7.6, -4.7], "range": [5.7, 4.7, 4.0], "range_without_RPBE": [0.9, 0.8, 0.7]}}, "from_the_gas": {"about": "Of an ideal gas that is trapped at every collision, and then either leaves or takes this step, on 15 sites a nm². It assumes a free way to where the path begins, which may be a ready hole in the layer, so the real chance may be orders of magnitude lower.", "collisions_per_site_and_s_at_10_Pa": [5700.0, 5200.0, 4800.0], "log10_chance_per_collision_if_the_way_in_is_free": {"rev-vdW-DF2": [-4.6, -5.0, -5.2], "r²SCAN+rVV10": [0.0, -0.2, -0.9], "optB88-vdW": [-4.8, -5.1, -5.3], "RPBE": [-30.9, -26.7, -23.7], "range": [30.9, 26.5, 22.8], "range_without_RPBE": [4.8, 4.9, 4.4]}}}, "in_rev-vdW-DF2": {"apart": {"Rh(CH2CHCH2)(CO)2*": "Rh to 3 Rh; C to 1 Rh (×2)"}, "along_the_path": {"before": {"eV_against_the_top_on_the_structures_mesh": -0.15, "parting_Rh1–C2_Å": 2.19, "bonded": "Rh to 3 Rh; C to 1 Rh (×3)"}, "top": {"eV_against_the_top_on_the_structures_mesh": 0.0, "parting_Rh1–C2_Å": 2.36, "bonded": "Rh to 3 Rh; C to 1 Rh (×5); Rh to a spectator's O"}, "after": {"eV_against_the_top_on_the_structures_mesh": -0.3, "parting_Rh1–C2_Å": 2.88, "bonded": "Rh to 3 Rh; C to 1 Rh (×5); Rh to a spectator's O"}}, "at_the_top": {"bonds_to_the_slab_Å": {"Rh1–Rh(s)": [2.55, 2.61, 2.73], "C2–Rh(s)": [2.48], "C5–Rh(s)": [2.44], "C7–Rh(s)": [2.15], "C10–Rh(s)": [2.04], "C12–Rh(s)": [1.99]}, "own_bonds_Å": {"Rh1–C2": 2.36, "Rh1–H4": 2.0, "C2–C5": 1.41, "C5–C7": 1.44, "Rh1–C10": 1.94, "C10–O11": 1.18, "Rh1–C12": 2.03, "C12–O13": 1.17}, "bader_charge_e": 0.1, "bader_charges_e": {"Rh1": 0.41, "C2": -0.17, "C5": -0.05, "C7": -0.09, "C10": 0.86, "O11": -1.06, "C12": 0.87, "O13": -1.05}, "work_function_eV": {"the_layer_alone": 6.42, "with_it": 5.51}, "wavenumbers_cm-1": "119i 65 85 104 119 162 169 186 209 221 227 313 327 355 381 403 419 465 500 509 676 785 922 946 976 1020 1033 1191 1229 1317 1415 1464 1823 1854 2650 3003 3048 3075 3091", "to_the_nearest_spectators_Å": ["Rh1–O(l) 2.38", "H9–O(l) 2.29", "H6–O(l) 2.35"], "structure_Å": "Rh1 0.00 0.00 1.96; C2 -0.20 2.28 2.55; H3 -1.24 2.60 2.71; H4 0.14 1.50 3.29; C5 0.79 3.25 2.30; H6 1.83 2.93 2.44; C7 0.54 4.66 2.22; H8 1.29 5.28 2.74; H9 -0.49 4.98 2.41; C10 -1.94 0.07 1.95; O11 -2.77 -0.02 2.77; C12 -0.09 -2.03 2.03; O13 -0.10 -2.73 2.97; Rh(s) -0.14 -1.92 0.04; Rh(s) -1.62 0.39 -0.04; Rh(s) 1.21 0.41 -0.24; Rh(s) -0.09 2.65 0.11; Rh(s) 1.17 5.04 0.19; O(l) 2.26 -0.36 1.30; O(l) -1.52 6.60 1.15; O(l) 3.69 2.09 1.28"}}, "run_times": ["a search for a fragment's layers with the learned potential PET-MAD (84 atoms): 712 s on 16 vCPUs (AMD EPYC).", "anneals by molecular dynamics, and relaxations with a learned potential, and not DFT (72 atoms): 113 s on one shared H100.", "relaxations with a learned potential, and not DFT (72 atoms): 1 s on one shared H100.", "rev-vdW-DF2 relaxation of a slab in our DFT code, 5 runs (72 atoms): 29 to 66 s each on 16 vCPUs (AMD EPYC, Intel Xeon).", "rev-vdW-DF2 single point on a slab in our DFT code, with a search for lower electronic states, 4 runs (72 to 85 atoms): 44 to 553 s each on 16 vCPUs (AMD EPYC, Intel Xeon).", "a search for a fragment's poses with the learned potential PET-MAD (77 atoms): 1,433 s on 16 vCPUs (AMD EPYC).", "a search for a step's saddles with the learned potential PET-MAD, 2 runs (77 to 85 atoms): 2,172 to 3,201 s each on 16 vCPUs (AMD EPYC).", "a search for a fragment's poses among spectators with the learned potential PET-MAD (85 atoms): 994 s on 16 vCPUs (AMD EPYC).", "rev-vdW-DF2 search for a saddle and its ends in our DFT code, with the learned potential PET-MAD choosing the steps (85 atoms): 2,889 s on 16 vCPUs (Intel Xeon).", "r²SCAN+rVV10 single point on a slab in our DFT code, with a search for lower electronic states, 2 runs (72 to 85 atoms): 357 to 417 s each on 16 vCPUs (Intel Xeon).", "optB88-vdW single point on a slab in our DFT code, with a search for lower electronic states, 2 runs (72 to 85 atoms): 57 to 61 s each on 16 vCPUs (AMD EPYC, Intel Xeon).", "RPBE single point on a slab in our DFT code, with a search for lower electronic states, 2 runs (72 to 85 atoms): 35 to 93 s each on 16 vCPUs (AMD EPYC).", "rev-vdW-DF2 force constants of an adsorbate by finite differences in our DFT code, 3 runs (85 atoms): 383 to 1,008 s each on 16 vCPUs (AMD EPYC, Intel Xeon)."]}